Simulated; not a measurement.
{"formula": "CaZn3Sb3", "space_group": "P6_3/m", "property": "Bader charges", "method": {"name": "r²SCAN+rVV10, with Bader's analysis of the density", "program": "our DFT code", "known_error": "In our tests on over 100 crystals, our DFT code's and VASP's mean charges of an element differed by 0.01 e in the median, and by about 0.3 e at most, in perchlorates, where our DFT code's match a calculation with all the electrons."}, "notes": ["A Bader charge is not an oxidation state: in a salt it's usually smaller, and in an alloy it also counts how the atoms share the space.", "Our own script averages the atoms' charges, and gives any maximum of the density on a bond between two like atoms of a non-metal or metalloid to those atoms.", "Electrons between the atoms, as in an electride, count as an atom's unless the density has a maximum there.", "The values leave out spin–orbit coupling."], "values": {"mean_charges_e": {"Ca": 1.45, "Zn": 0.2, "Sb": -0.69}, "mean_basin_volumes_Å3": {"Ca": 15.6, "Zn": 18.1, "Sb": 38.6}}, "structure": {"cell": {"a": 10.453, "c": 4.284}, "sites": [["Ca", "2c", "1/3", "2/3", 0.25], ["Zn", "6h", 0.4213, 0.0618, 0.25], ["Sb", "6h", 0.4011, 0.3012, 0.25]], "relaxed_in": "r²SCAN+rVV10", "starting_structure": "a calculated one from the Alexandria database"}, "ground_state": {"method": "r²SCAN+rVV10", "program": "our DFT code", "energy_above_hull_meV_per_atom": 142, "magnetic_order": "none"}, "notes_on_the_results": {"notes": ["The basins leave out 8% of the cell, where the density is under 0.001 electrons per bohr³."]}, "run_times": {"this_property": ["Our DFT code, r²SCAN+rVV10 single point with Bader charges (14 atoms, 300 k-points): 27 s on 16 vCPUs (Intel Xeon)."]}}